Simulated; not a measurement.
{"formula": "AgFeBr4", "space_group": "P-42c", "property": "orbital make-up of the electronic states", "method": {"name": "r²SCAN+U+rVV10 (U = 2.5 eV on Fe), with Löwdin's projections of the states", "program": "our DFT code", "known_error": "In our tests on eleven compounds of Cr to Ni, VASP's U, which acts on other orbitals than our DFT code's, gave the d states 1 to 9 points more of the valence edge, in one made the lowest empty state another band's, and moved the d states' centre up by up to 0.4 eV and the anion's p down by up to 0.6 in the five where those were compared, while another choice of orbitals often changes a share by 10 to 60% of itself."}, "notes": ["Our DFT code projects the states on free atoms' orbitals, made orthogonal by Löwdin's method, and our own script averages over energy, so counts and shares are approximate.", "A shell's centre is the mean energy of the middle 80% of its filled states, over all its element's atoms, and its marks are the means around their 10% and 90% points. Its count includes its share of the bonds, so a formally empty shell has one too.", "Energies are from the valence-band top, and states are counted down to −12 eV, or −17 for Br 4p. A shell may have gaps between its marks, so its centre is a mean and needn't be a level. Weight in a distant band can pull a mark far out, and the centre too.", "The U lowers the filled states of the shell that it acts on and raises the empty ones, so these figures depend on its size.", "The shares of the highest filled and the lowest empty state are means over any states that are degenerate with them. Those within 0.3 eV can differ, since a flatter band nearby can outweigh that state.", "The rest of the states lies in shells that aren't named, such as most elements' outer s, or in no orbital, as between the atoms. Most metals' empty p shells aren't projected on, so their neighbours' counts and shares take in part of that weight.", "These states are calculated without spin–orbit coupling, which would split Br 4p.", "The remaining notes are on the crystal's structure and ground state.", "In our tests on five chlorides and bromides, the gap in r²SCAN with a U was up to 1.5 eV too narrow.", "r²SCAN+U+rVV10 can choose the wrong magnetic order, or give one to a crystal that really has none."], "caution": "The crystal's structure or ground state is in some doubt; see the notes after the results.", "structure": {"cell": {"a": 5.794, "c": 11.199}, "sites": [["Ag", "2e", 0, 0, 0], ["Fe", "2b", 0.5, 0, 0.25], ["Br", "8n", 0.2568, 0.2769, 0.6334]], "relaxed_in": "r²SCAN+U+rVV10 (U = 2.5 eV on Fe)", "starting_structure": "a calculated one from the Alexandria database"}, "values": {"filled_shells": {"Ag 4d": {"electrons_per_atom": 9.9, "centre_eV": -1.98, "lower_mark_eV": -3.2, "upper_mark_eV": -0.4}, "Fe 3d": {"electrons_per_atom": 5.9, "centre_eV": -5.78, "lower_mark_eV": -6.4, "upper_mark_eV": -1.7}, "Br 4p": {"electrons_per_atom": 5.5, "centre_eV": -2.01, "lower_mark_eV": -3.7, "upper_mark_eV": -0.4}}, "shares_within_0.3_eV_of_the_valence_band_top_percent": {"Br 4p": 64, "Ag 4d": 31, "Fe 3d": 3, "the rest": 1}, "shares_within_0.3_eV_of_the_conduction_band_bottom_percent": {"Fe 3d": 77, "Br 4p": 19, "Ag 4d": 1, "the rest": 3}, "shares_of_the_highest_filled_state_percent": {"Br 4p": 67, "Ag 4d": 32, "the rest": 1}, "shares_of_the_lowest_empty_state_percent": {"Fe 3d": 75, "Br 4p": 21, "Ag 4d": 1, "the rest": 3}}, "ground_state": {"method": "r²SCAN+U+rVV10", "program": "our DFT code", "energy_above_hull_meV_per_atom": 40, "magnetic_order": "antiferromagnetic"}, "notes_on_the_results": {"notes": ["The remaining notes are on the crystal's structure and ground state.", "Another structure of this formula, one from the Materials Project in space group P2_1/c, lies 15 meV per atom below the crystal."]}, "run_times": {"this_property": ["Our DFT code, r²SCAN+U+rVV10 single point with density of states (12 atoms, 75 k-points, 500-point k-mesh for the density of states, spin-polarised): 2.1 min on 16 vCPUs (Intel Xeon)."]}}